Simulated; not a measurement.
{"formula": "Y(CH3ON)2(HCO2)3", "space_group": "C2", "property": "band gap under pressure", "method": {"name": "r²SCAN, from cells of slightly less and more volume with the shape and atoms relaxed, at 0 K", "program": "dft", "known_error": "In our tests of r²SCAN on nine mostly stiff crystals without moments, the gap's dE/d ln V was on average 1.0 eV from the measured one and its dE/dP 7 meV per GPa, though a soft crystal's error per GPa can be many times that."}, "notes": ["The remaining notes are on the crystal's structure and ground state.", "Another structure of this formula may hold other molecules, as an isomer does, and then isn't a form of the same compound.", "The gap in r²SCAN is typically 20 to 30% too narrow, by our tests."], "caution": "Some of these results are doubtful; see the notes after them.", "structure": {"cell": {"a": 11.301, "b": 7.071, "c": 6.531, "beta": 108.93}, "sites": [["N", "4c", 0.1508, 0, 0.9696], ["H", "2a", 0, 0.6018, 0], ["H", "4c", 0.0125, 0.9773, 0.6817], ["H", "4c", 0.1246, 0.1366, 0.9737], ["H", "4c", 0.1884, 0.1495, 0.3896], ["H", "4c", 0.2189, 0.9413, 0.0968], ["Y", "2b", 0, 0.5179, 0.5], ["C", "2a", 0, 0.4473, 0], ["C", "4c", 0.089, 0.9001, 0.799], ["C", "4c", 0.2394, 0.2207, 0.5432], ["O", "4c", 0.0037, 0.3637, 0.8316], ["O", "4c", 0.1123, 0.7326, 0.7672], ["O", "4c", 0.147, 0.6871, 0.3706], ["O", "4c", 0.1767, 0.3313, 0.6202]], "relaxed_in": "r²SCAN", "starting_structure": "a measured one from the Crystallography Open Database"}, "values": {"gap_slope_with_pressure_meV_per_GPa": 20.7, "gap_slope_with_log_volume_eV": -0.76, "least_direct_gap_slope_with_log_volume_eV": -0.61, "hydrostatic_bulk_modulus_GPa": 37.0}, "ground_state": {"method": "r²SCAN", "program": "dft", "energy_above_hull_meV_per_atom": 121, "band_gap_eV": 5.15, "magnetic_order": "none"}, "notes_on_the_results": {"notes": ["With 2% less and more volume (steps of 0.02 in ln V), and the shape and atoms relaxed, the pressure changes by +0.78 and −0.70 GPa, which is a bulk modulus of 37.0 GPa. Each 1% of volume changes a by 0.13%, b by 0.59% and c by 0.24%, and the angles too.", "The r²SCAN gap changes by +12 meV when squeezed and by −19 meV when stretched, so dE/d ln V is −0.76 eV and dE/dP is 20.7 meV per GPa. The two sides differ, so that slope is rough.", "The least direct gap changes by +8 meV when squeezed and by −16 meV when stretched, so its dE/d ln V is −0.61 eV and its dE/dP is 16.5 meV per GPa. The two sides differ, so that slope is rough.", "A slope of under 1 eV in the volume is within the method's error, so even its sign is unsure.", "The remaining notes are on the crystal's structure and ground state.", "Another structure of this formula, a measured one (COD 1562659) in space group C222_1, lies 6 meV per atom below the crystal."]}, "run_times": {"this_property": ["r²SCAN relaxation in a fixed cell, 7 runs (25 atoms, 180 k-points): from 22 s (3 steps) to 44 s (8 steps) on 16 vCPUs (AMD EPYC), summing to 3.8 min.", "r²SCAN single point with band energies, 3 runs (25 atoms, 48 k-points, bands at 48 k-points): 9 to 10 s each on 16 vCPUs (AMD EPYC), summing to 28 s.", "Together these used 69 vCPU-minutes."]}}